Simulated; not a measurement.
{"formula": "CaSc2SiN4", "space_group": "Cmcm", "property": "phonon spectrum", "method": {"name": "harmonic phonons by finite displacements in r²SCAN", "program": "Our DFT code for the forces and phonopy 4.13 for the interpolation, with our own scripts for the force constants and sums", "known_error": "In our tests of r²SCAN, 11 of 136 crystals with a measured structure had an imaginary mode, and in 7 crystals whose lowest mode was at 20i to 73i cm⁻¹, VASP's lay within 9 cm⁻¹ of it."}, "notes": ["The force constants are from frozen waves at 12 distinct wavevectors, on a superlattice that is at least 14 Å across.", "The LO–TO splitting is from Born charges and ε∞ found by perturbation theory in our DFT code with r²SCAN.", "The optical frequencies at Γ are without the shift of the longitudinal modes.", "The zone's boundary is listed only where a wave doubles the cell.", "The dispersion's lines are in the reciprocal axes of the conventional cell, and run from Γ up to the wave that doubles the primitive cell. A point with * is interpolated, which is least sure for the lowest branches, and can make a real mode imaginary. At ζ = 0 the longitudinal modes have their shift for that direction. A mode with * that lies below the lowest calculated one may be the interpolation's own error.", "A negative frequency is an imaginary one.", "Wavevectors q are in the reciprocal axes of the conventional cell. After ≡ comes the shortest equivalent one.", "The remaining notes are on the crystal's structure and ground state.", "The gap in r²SCAN is typically 20 to 30% too narrow, by our tests."], "caution": "Some of these results are doubtful; see the notes after them.", "structure": {"cell": {"a": 3.125, "b": 11.001, "c": 11.002}, "sites": [["Ca", "4c", 0, 0.0988, 0.25], ["Sc", "8f", 0, 0.3694, 0.0365], ["Si", "4c", 0, 0.8279, 0.25], ["N", "4a", 0, 0, 0], ["N", "4c", 0, 0.4155, 0.25], ["N", "8f", 0, 0.2588, 0.6219]], "relaxed_in": "r²SCAN", "starting_structure": "a calculated one from the Alexandria database"}, "values": {"has_imaginary_modes": true, "most_imaginary_frequency_cm-1": -20, "most_imaginary_at": "q = (1/2, 1/2, 0)", "highest_frequency_cm-1": 1001, "optical_frequencies_at_gamma_cm-1": [69, 139, 142, 143, 147, 154, 164, 177, 204, 220, 231, 256, 262, 263, 266, 270, 305, 333, 339, 344, 360, 361, 379, 382, 383, 406, 413, 432, 450, 455, 460, 522, 526, 533, 589, 602, 604, 605, 647, 655, 669, 894, 928, 943, 995], "highest_longitudinal_frequency_at_gamma_cm-1": 1001, "frequencies_at_zone_boundary_cm-1": {"q = (1/2, 1/2, 0)": [-20, 102, 192, 200, 216, 218, 226, 236, 242, 251, 259, 263, 277, 288, 290, 299, 327, 339, 339, 340, 364, 364, 365, 377, 402, 406, 406, 429, 470, 487, 501, 520, 522, 522, 526, 532, 554, 563, 584, 618, 627, 646, 681, 682, 883, 884, 906, 907], "q = (0, 0, 1/2)": [62, 62, 85, 85, 133, 133, 151, 151, 163, 163, 182, 182, 222, 222, 264, 264, 271, 271, 281, 281, 334, 334, 348, 348, 351, 351, 420, 420, 425, 425, 456, 456, 475, 475, 526, 526, 563, 563, 603, 603, 634, 634, 662, 662, 935, 935, 998, 998], "q = (1/2, 1/2, 1/2)": [69, 69, 195, 195, 212, 212, 234, 234, 249, 249, 265, 265, 280, 280, 302, 302, 330, 330, 338, 338, 358, 358, 379, 379, 398, 398, 419, 419, 480, 480, 513, 513, 517, 517, 529, 529, 560, 560, 596, 596, 644, 644, 681, 681, 883, 883, 907, 907], "q = (1, 0, 0) ≡ (0, 1, 0)": [95, 98, 131, 144, 160, 161, 162, 167, 178, 197, 199, 227, 234, 252, 259, 266, 270, 275, 303, 317, 318, 340, 342, 347, 347, 351, 356, 382, 392, 415, 423, 454, 456, 463, 464, 514, 519, 603, 604, 615, 650, 667, 708, 727, 902, 930, 958, 966], "q = (1, 0, 1/2) ≡ (0, 1, 1/2)": [109, 109, 143, 143, 155, 155, 160, 160, 200, 200, 213, 213, 236, 236, 265, 265, 281, 281, 294, 294, 316, 316, 343, 343, 349, 349, 371, 371, 418, 418, 428, 428, 459, 459, 489, 489, 576, 576, 603, 603, 657, 657, 714, 714, 937, 937, 946, 946]}, "dispersion_cm-1": {"(ζ, 0, 0)": {"ζ = 0": [0, 0, 0, 69, 139, 142, 143, 147, 154, 165, 177, 204, 220, 231, 256, 262, 263, 270, 294, 305, 333, 339, 344, 360, 361, 379, 382, 383, 413, 432, 450, 453, 455, 522, 526, 533, 550, 589, 604, 605, 647, 655, 669, 767, 894, 928, 943, 995], "ζ = 1/2*": [-21, 103, 193, 200, 212, 216, 233, 234, 240, 246, 258, 265, 278, 293, 298, 303, 320, 336, 342, 343, 359, 363, 364, 378, 405, 407, 407, 425, 470, 486, 502, 520, 521, 522, 527, 532, 554, 564, 587, 620, 626, 639, 674, 693, 883, 885, 905, 907], "ζ = 1": [95, 98, 131, 144, 160, 161, 162, 167, 178, 197, 199, 227, 234, 252, 259, 266, 270, 275, 303, 317, 318, 340, 342, 347, 347, 351, 356, 382, 392, 415, 423, 454, 456, 463, 464, 514, 519, 603, 604, 615, 650, 667, 708, 727, 902, 930, 958, 966]}, "(0, ζ, 0)": {"ζ = 0": [0, 0, 0, 69, 139, 142, 143, 147, 154, 164, 177, 204, 221, 231, 256, 262, 263, 266, 270, 333, 339, 344, 360, 361, 379, 382, 382, 406, 413, 417, 432, 450, 455, 460, 526, 533, 558, 589, 602, 604, 641, 647, 669, 730, 894, 928, 981, 995], "ζ = 1/2*": [64, 80, 95, 144, 145, 145, 154, 164, 170, 175, 189, 208, 221, 224, 232, 260, 267, 279, 318, 327, 328, 344, 347, 357, 359, 368, 374, 391, 408, 414, 426, 450, 458, 461, 490, 524, 532, 602, 604, 605, 649, 654, 696, 728, 897, 928, 973, 976], "ζ = 1": [95, 98, 131, 144, 160, 161, 162, 167, 178, 197, 199, 227, 234, 252, 259, 266, 270, 275, 303, 317, 318, 340, 342, 347, 347, 351, 356, 382, 392, 415, 423, 454, 456, 463, 464, 514, 519, 603, 604, 615, 650, 667, 708, 727, 902, 930, 958, 966]}, "(0, 0, ζ)": {"ζ = 0": [0, 0, 0, 90, 139, 143, 147, 154, 164, 172, 177, 204, 220, 231, 257, 262, 263, 266, 270, 305, 333, 339, 344, 360, 361, 379, 383, 406, 413, 432, 450, 455, 460, 519, 522, 526, 539, 589, 602, 604, 605, 653, 655, 669, 928, 943, 995, 1001], "ζ = 1/4*": [33, 44, 73, 83, 120, 146, 146, 159, 164, 172, 174, 203, 211, 229, 262, 263, 265, 267, 272, 299, 333, 341, 342, 352, 356, 357, 411, 416, 418, 428, 452, 457, 459, 501, 524, 529, 548, 578, 602, 603, 617, 647, 657, 668, 930, 941, 996, 1000], "ζ = 1/2": [62, 62, 85, 85, 133, 133, 151, 151, 163, 163, 182, 182, 222, 222, 264, 264, 271, 271, 281, 281, 334, 334, 348, 348, 351, 351, 420, 420, 425, 425, 456, 456, 475, 475, 526, 526, 563, 563, 603, 603, 634, 634, 662, 662, 935, 935, 998, 998]}}, "density_of_states": {"bin_width_cm-1": 50, "percent_of_modes": [0, 3, 3, 7, 11, 10, 11, 10, 5, 7, 7, 5, 7, 4, 1, 0, 0, 2, 5, 1], "percent_imaginary": 0.1}, "mean_frequency_cm-1": null, "zero_point_energy_meV_per_atom": null, "vibrational_entropy_J_per_K_mol_atoms": null, "isochoric_heat_capacity_J_per_K_mol_atoms": null}, "ground_state": {"method": "r²SCAN", "program": "our DFT code", "energy_above_hull_meV_per_atom": 96, "magnetic_order": "none"}, "notes_on_the_results": {"notes": ["There are imaginary modes at 1 of the 12 wavevectors that were calculated. The lowest calculated mode is 20i cm⁻¹ at q = (1/2, 1/2, 0). It has 86% of its kinetic energy on Ca and 14% on N, and moves the atoms mostly along c. Ca moves furthest. So the crystal would probably distort at 0 K, unless zero-point motion prevents it. Heat can make such a structure stable, which harmonic phonons can't show.", "The sums over the modes don't count as values, since they need every mode to be real. With every imaginary mode taken as a real one of the same size, the sums over the zone give a mean frequency of 417 cm⁻¹, a zero-point energy of 77.6 meV per atom, and at 298 K an entropy of 15.6 and a heat capacity of 17.8 J/(K·mol of atoms). The lowest gap in the spectrum runs from 767 to 883 cm⁻¹."]}, "run_times": {"this_property": ["Our DFT code, r²SCAN single point (16 atoms, 192 k-points): 42 s on 4 vCPUs (Intel Xeon).", "Our DFT code, r²SCAN single point, 129 runs: from 13 s (16 atoms, 192 k-points) to 3.1 min (96 atoms, 32 k-points) on 16 vCPUs, summing to 2.4 h.", "Our DFT code, r²SCAN DFPT permittivity and Born charges with their ground state (16 atoms, 80 k-points, further k-points of its own for the field's response): 38 s on 16 vCPUs (Intel Xeon).", "phonopy, phonon spectrum and thermal properties from given force constants (16 atoms): 14 s on 4 vCPUs (Intel Xeon).", "phonopy, phonon density of states from given force constants (16 atoms): 7 s on 4 vCPUs (Intel Xeon).", "phonopy, phonon dispersion from given force constants (16 atoms): 2 s on 4 vCPUs (Intel Xeon).", "Together these used 38 vCPU-hours."]}}